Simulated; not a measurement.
{"formula": "Nd2Mo4O15", "space_group": "P-1", "property": "orbital make-up of the electronic states", "method": {"name": "r²SCAN, with Löwdin's projections of the states", "program": "our DFT code", "known_error": "In our tests on 61 crystals, our DFT code and VASP agreed within 0.05 eV on a centre and 1 point on a share nine times in ten, but another choice of orbitals often changes a share by 10 to 60% of itself, and typically moves a centre by 0.1 eV, or by 0.3 for an early metal's d and 0.7 for a metal's p."}, "notes": ["Our DFT code projects the states on free atoms' orbitals, made orthogonal by Löwdin's method, and our own script averages over energy, so counts and shares are approximate.", "A shell's centre is the mean energy of the middle 80% of its filled states, over all its element's atoms, and its marks are the means around their 10% and 90% points. Its count includes its share of the bonds, so a formally empty shell has one too.", "What a shell has below the lowest energy that is counted, as in the 2s bands of N, O and F, is left out, so its count can be short.", "Energies are from the valence-band top, and states are counted down to −12 eV. A shell may have gaps between its marks, so its centre is a mean and needn't be a level. Weight in a distant band can pull a mark far out, and the centre too.", "The shares of the highest filled and the lowest empty state are means over any states that are degenerate with them. Those within 0.3 eV can differ, since a flatter band nearby can outweigh that state.", "The rest of the states lies in shells that aren't named, such as most elements' outer s, or in no orbital, as between the atoms. Most metals' empty p shells aren't projected on, so their neighbours' counts and shares take in part of that weight.", "The d shell of Nd is wide enough to take in part of the neighbours' states, so its weight in the filled states can be too high.", "The remaining notes are on the crystal's structure and ground state.", "A real form can lie above another if it is made at high pressure or temperature. DFT can also misrank two forms, as r²SCAN puts rutile above anatase, and hcp Co above bcc.", "Nd is calculated as trivalent, with its 4f electrons held in the core, so their moment and levels are left out. Its PAW file is pslibrary's, regenerated with an added f projector that was set by agreement with VASP.", "The gap in r²SCAN is usually too narrow, but the 4f levels that are left out, above all Pr's and Tb's, can really lie inside a wide gap, and make the real one narrower still."], "values": {"filled_shells": {"Nd 5d": {"electrons_per_atom": 1.1, "centre_eV": -2.74, "lower_mark_eV": -4.2, "upper_mark_eV": -1.0}, "Mo 4d": {"electrons_per_atom": 3.4, "centre_eV": -3.59, "lower_mark_eV": -4.6, "upper_mark_eV": -2.4}, "O 2p": {"electrons_per_atom": 4.7, "centre_eV": -1.89, "lower_mark_eV": -4.1, "upper_mark_eV": -0.3}}, "shares_within_0.3_eV_of_the_valence_band_top_percent": {"O 2p": 98, "Mo 4d": 1, "the rest": 2}, "shares_within_0.3_eV_of_the_conduction_band_bottom_percent": {"Mo 4d": 64, "O 2p": 27, "Nd 5d": 3, "the rest": 5}, "shares_of_the_highest_filled_state_percent": {"O 2p": 97, "Mo 4d": 1, "the rest": 2}, "shares_of_the_lowest_empty_state_percent": {"Mo 4d": 68, "O 2p": 23, "Nd 5d": 3, "the rest": 5}}, "structure": {"cell": {"a": 7.333, "b": 7.541, "c": 11.859, "alpha": 88.64, "beta": 83.11, "gamma": 84.77}, "sites": [["Nd", "2i", 0.1784, 0.0934, 0.223], ["Nd", "2i", 0.2616, 0.5944, 0.778], ["Mo", "2i", 0.0644, 0.7538, 0.4758], ["Mo", "2i", 0.2224, 0.5774, 0.1277], ["Mo", "2i", 0.2705, 0.0793, 0.8719], ["Mo", "2i", 0.4094, 0.3295, 0.4645], ["O", "2i", 0.0722, 0.4085, 0.1803], ["O", "2i", 0.0848, 0.7398, 0.6229], ["O", "2i", 0.1244, 0.9531, 0.4067], ["O", "2i", 0.1487, 0.9103, 0.8148], ["O", "2i", 0.1556, 0.7863, 0.1893], ["O", "2i", 0.1715, 0.2796, 0.5483], ["O", "2i", 0.2012, 0.1032, 0.0173], ["O", "2i", 0.2004, 0.5745, 0.4127], ["O", "2i", 0.2163, 0.6042, 0.9814], ["O", "2i", 0.232, 0.2881, 0.8051], ["O", "2i", 0.3787, 0.2409, 0.3323], ["O", "2i", 0.417, 0.5129, 0.5963], ["O", "2i", 0.4465, 0.5009, 0.1533], ["O", "2i", 0.453, 0.8295, 0.4776], ["O", "2i", 0.4949, -0.0052, 0.1508]], "relaxed_in": "r²SCAN", "starting_structure": "a measured one from the Crystallography Open Database"}, "ground_state": {"method": "r²SCAN", "program": "our DFT code", "energy_above_hull_meV_per_atom": 11, "magnetic_order_without_4f_moments": "none"}, "notes_on_the_results": {"notes": ["The remaining notes are on the crystal's structure and ground state.", "The crystal lies 11 meV per atom above another structure of this formula, a measured one (COD 1535931) in space group P-1 too but with its atoms arranged differently."]}, "run_times": {"this_property": ["Our DFT code, r²SCAN single point with density of states (42 atoms, 48 k-points, 320-point k-mesh for the density of states): 2.4 min on 16 vCPUs (AMD EPYC)."]}}